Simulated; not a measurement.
{"formula": "Li6TlNbO6", "space_group": "R-3m", "property": "refractive index and optical absorption", "method": {"name": "r²SCAN with spin–orbit coupling, by independent particles, with the shift that would give HSE06's gap without the coupling, and without excitons, local fields or phonons", "program": "dft", "known_error": "In our tests it missed 15 measured gaps of compounds of Tl, Pb or Bi by 0.4 eV on average, mostly too low, and eight refractive indices were 4% too high."}, "notes": ["Each transition is smeared by 0.1 eV, which limits how well an onset is placed.", "The onsets share the error of HSE06's gap. In our tests on 35 oxides of early transition metals to which it gave over 4 eV, HSE06's gap was always wider than the measured one, mostly an edge of absorption, by 1.0 eV on average.", "The remaining notes are on the crystal's structure and ground state.", "In a wide-gap oxide of Ti, V, Nb, Ta, Mo or W, the gap in r²SCAN is typically 0 to 15% below the measured edge of absorption, by our tests.", "With spin–orbit coupling a gap in r²SCAN is usually too narrow, so it needn't be nearer the real one than the gap without."], "structure": {"cell": {"a": 8.24, "c": 7.258}, "sites": [["Li", "18f", 0.3448, 0, 0], ["Tl", "3b", 0, 0, 0.5], ["Nb", "3a", 0, 0, 0], ["O", "18h", 0.1183, 0.8817, 0.1516]], "relaxed_in": "r²SCAN", "starting_structure": "a calculated one, made by putting other elements into a structure from the Materials Project or the Crystallography Open Database and relaxing it with the learned potential PET-OMat"}, "values": {"refractive_index_at_long_wavelengths": 2.12, "electronic_permittivity": 4.48, "refractive_index_at_589_nm": 2.19, "refractive_index_at_589_nm_by_polarisation": {"across c": 2.22, "along c": 2.14}, "birefringence_at_long_wavelengths": 0.064, "birefringence_at_589_nm": 0.077, "abbe_number": 20, "onset_of_direct_absorption_at_1_per_μm_eV": 4.46, "onset_above_band_gap_eV": 0.15, "onset_of_direct_absorption_at_10_per_μm_eV": 4.61, "direct_absorption_at_589_nm_per_μm": 0, "efficiency_of_an_ideal_solar_cell_0.5_μm_thick_by_direct_absorption_percent": 0.0}, "ground_state": {"method": "r²SCAN", "program": "dft", "energy_above_hull_meV_per_atom": 26, "magnetic_order": "none"}, "notes_on_the_results": {"notes": ["Every transition is moved up by 0.77 eV, which without the coupling would make the least direct gap 4.73 eV, as in HSE06. The coupling narrows r²SCAN's least direct gap by 0.27 eV, to 3.69 eV, which the shift makes 4.46 eV. It narrows r²SCAN's band gap by 0.27 eV, and the same change turns the 4.58 eV in HSE06 into 4.31 eV.", "All polarisations reach 1 per μm together, at 4.46 eV.", "Up to 11 eV, the mean ε₂, smoothed by 0.1 eV, has peaks of 7.4 at 6.0 eV, 8.4 at 6.6 eV and 4.6 at 10.1 eV.", "Without the coupling, by the same functional and shift, absorption would reach 1 per μm at 4.73 eV, which is 0.15 eV above its band gap of 4.58 eV; the spread between polarisations would be 0.11 eV; the index at 589 nm would be 2.17; the Abbe number would be 22.1; a film's efficiency would be 0.0%."]}, "run_times": {"this_property": ["r²SCAN single point (14 atoms, 80 k-points): 5 s on 4 vCPUs (Intel Xeon 6975P-C).", "HSE06 single point with band energies (14 atoms, 54 k-points, bands at 3 k-points): 16 s on 16 vCPUs (Intel Xeon).", "r²SCAN+SOC single point with band energies (14 atoms, 80 k-points, with a search for the band edges over many further k-points): 14 s on 16 vCPUs (Intel Xeon).", "r²SCAN+SOC single point with independent-particle optics (14 atoms, 100 k-points, 12,500-point k-mesh for the optics, 160 bands): 14 min on 16 vCPUs (Intel Xeon).", "r²SCAN single point with independent-particle optics (14 atoms, 100 k-points, 12,500-point k-mesh for the optics, 80 bands): 89 s on 16 vCPUs (Intel Xeon).", "r²SCAN single point with independent-particle optics (14 atoms, 128 k-points, 80 bands, k·p interpolation between the k-points): 39 s on 4 vCPUs (Intel Xeon).", "Together these used 4.3 vCPU-hours."]}}